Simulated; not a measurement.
{"material": "amorphous SiO₂/largely crystalline HfO₂ with an oxide layer of 75% Tl and 25% Sc", "family": "dipole layers between amorphous silica and largely crystalline hafnia", "design": {"dopant": "Sc", "codopant": "Tl", "share": 75}, "added_cations_1e14_per_cm2": {"Sc": 1.81, "Tl": 5.44}, "method": "Learned potentials made this structure. NEP89 quenched the two films, and PET-MAD relaxed them, and then, with every mass set to 25 u, melted the middle of the stack at 5000 K, held it at 3200 K for 4.5 ps, cooled it to 1400 K in 9 ps and then to 100 K, and relaxed it. r²SCAN at 500 eV (PAW, Γ point, dipole correction) then relaxed it for up to 12 steps, towards 0.12 eV/Å. Atoms tagged 0 stayed where the potentials put them, and those tagged 2 moved as one body. The undoped stacks' and crystalline oxides' values were calculated beforehand in the DFT code, with the same PAW files. A threshold shift is the vacuum step of a blank, which is the same stack with a layer of HfO₂, less this stack's.", "check_against_measurements": "This method missed its check: for six elements, differences between mean shifts were 0.32 V off, where 0.25 was allowed and predicting no change gives 0.44. That supports a large change's direction, and not its size. The other quantities are unchecked. Measured with Sc alone, in other stacks: −0.05 V for a whole film of its oxide, with fixed charge taken out (Adachi et al., ECS Transactions 11(4), 157, 2007). No measured shift was compared for Tl.", "limits": "There is no silicon channel, gate metal or fixed charge, and the layer was put at the interface by hand. The potentials have no explicit long-range electrostatics. PET-MAD's energies favour large dipoles more than r²SCAN's do, so it probably exaggerates differences between layers. The slab's free faces can set its gap. The melt's height is fixed by an assumed volume for each oxide, which the added thickness mostly repeats.", "note": "This is one small glass. Its step scatters from glass to glass by 0.6 to 1.2 V, depending on the layer, so only the mean of many is a prediction. A state's shares are as the DFT code divides it among the atoms, and another division would give other shares.", "zero_of_the_shifts": "The blank only adds HfO₂ to HfO₂, which should shift nothing, yet its vacuum step lies 0.26 ± 0.05 V from that of the stack with no layer, for an unknown cause. So the zero of these shifts is unsure by about that much, and those from the blank were mostly more negative than the measured ones.", "threshold_shift_of_all_cells_V": {"mean": -1.043, "standard_error": 0.072, "cells": 125, "mean_from_the_stack_with_no_layer": -0.776}, "r2SCAN": {"vacuum_step_hafnia_less_silica_eV": 0.026, "slab_gap_eV": 3.457, "highest_filled_state_shares": {"O": 0.59, "Si": 0.0, "Hf": 0.05, "Tl": 0.36, "Sc": 0.0}, "lowest_empty_state_shares": {"O": 0.41, "Si": 0.03, "Hf": 0.02, "Tl": 0.54, "Sc": 0.01}, "threshold_shift_V": -1.171, "largest_force_left_eV_per_angstrom": 0.116, "dopants": {"Sc": {"effective_coordination_number": 4.4, "oxygen_bond_angstrom": 2.04, "share_of_its_oxygens_on_Si": 0.2, "share_of_its_oxygens_on_Hf": 0.9}, "Tl": {"effective_coordination_number": 4.61, "oxygen_bond_angstrom": 2.723, "share_of_its_oxygens_on_Si": 0.4, "share_of_its_oxygens_on_Hf": 0.77}}, "Si_O_Si_bridges": 44, "oxygens_on_one_Si": 8, "O_O_bonds": 0}, "structure_from_the_learned_potentials": {"cell_angstrom": [10.5, 10.5, 29.0], "elements": "O O O O O O O O O Si O O Si Si O Si Si Si O O O O O O O Si O O O O O Si O O O O O O O O O O Si Si Si O Si O O O Si O O O Si Si O O Si Si Si O Si O Si Si O O Si O Si Si O Hf O O Hf Hf Hf O O Hf Hf O O O O Hf O O O O Hf Hf Hf Hf Hf O O O O Hf Hf O O O Hf O Hf O O O Hf Hf O O Hf O O Hf O Hf O O O Hf Hf O O O O O O Hf O O O O O O O O O O Tl O Sc Tl Sc O Tl Tl O Tl O O Tl O", "tags": "01101110110101000101001000100111001000011100110111111101000100000100111121112212122111121122111111222112222212221121222222121221111122122212111111111111111111", "positions_angstrom": [[2.528, 2.356, 7.819], [2.784, 7.997, 11.072], [9.621, 0.463, 10.83], [9.384, 2.866, 5.546], [2.926, 2.511, 12.397], [9.892, 3.228, 15.099], [8.916, 7.91, 14.87], [5.701, 1.542, 8.205], [3.915, 2.1, 10.019], [1.646, 7.883, 9.94], [9.777, 0.232, 5.816], [0.734, 6.699, 10.551], [1.121, 2.605, 8.593], [9.595, 1.188, 12.365], [4.651, 5.591, 5.277], [5.046, 5.304, 8.431], [5.757, 1.38, 6.592], [9.853, 9.666, 9.864], [10.267, 6.33, 7.632], [8.122, 1.976, 12.493], [6.161, 8.542, 7.934], [0.676, 4.146, 8.437], [4.815, 8.948, 12.296], [8.3, 8.687, 6.265], [2.06, 7.514, 8.417], [2.782, 2.344, 6.201], [2.88, 0.158, 11.437], [6.246, 7.569, 5.491], [6.214, 5.723, 7.399], [9.157, 8.282, 10.43], [0.943, 9.334, 9.888], [9.637, 6.773, 10.802], [2.756, 3.814, 5.513], [6.211, 10.37, 6.117], [6.415, 2.029, 10.671], [10.495, 1.789, 7.752], [9.468, 9.701, 8.271], [2.093, 6.323, 6.108], [4.251, 1.66, 5.979], [4.432, 9.333, 9.695], [1.385, 2.12, 10.123], [6.53, 8.052, 10.497], [6.706, 8.83, 6.437], [8.045, 3.649, 6.133], [3.716, 9.313, 11.167], [5.511, 1.64, 13.185], [3.29, 5.213, 6.095], [7.826, 5.598, 14.239], [0.133, 2.443, 12.667], [4.777, 6.648, 9.298], [2.716, 1.74, 11.014], [5.524, 4.035, 9.311], [6.986, 10.261, 11.903], [9.317, 6.532, 12.371], [1.117, 7.121, 7.146], [6.665, 1.333, 12.13], [1.428, 1.684, 5.552], [7.371, 4.934, 5.305], [9.78, 4.975, 8.398], [0.697, 2.915, 14.186], [6.162, 5.963, 5.794], [6.855, 2.518, 6.156], [9.676, 9.382, 6.7], [8.59, 4.231, 7.573], [10.389, 1.69, 6.12], [5.466, 8.132, 9.296], [3.717, 4.89, 7.626], [0.492, 8.458, 6.455], [6.402, 8.775, 11.941], [9.128, 5.512, 9.841], [5.381, 2.412, 9.511], [8.375, 7.032, 13.648], [3.563, 8.945, 23.723], [3.608, 1.61, 14.16], [0.124, 4.938, 20.12], [7.139, 7.792, 12.932], [1.814, 2.544, 23.293], [1.814, 7.793, 23.291], [5.5, 2.936, 17.008], [7.065, 6.504, 23.66], [2.019, 4.68, 17.475], [3.563, 5.129, 22.193], [5.314, 7.792, 23.292], [3.72, 10.23, 14.65], [1.662, 4.284, 14.324], [3.569, 5.122, 20.037], [6.991, 3.713, 15.972], [0.067, 10.38, 22.192], [8.35, 1.844, 18.692], [3.082, 2.489, 19.45], [0.061, 3.695, 23.717], [5.312, 9.26, 21.904], [4.944, 1.752, 19.761], [5.409, 5.568, 19.307], [1.854, 4.142, 19.334], [4.2, 8.71, 15.809], [7.637, 8.333, 16.577], [5.614, 3.466, 18.94], [0.064, 6.505, 23.659], [3.565, 1.255, 23.665], [1.814, 4.008, 21.901], [6.081, 5.674, 15.464], [5.398, 9.414, 18.68], [8.816, 9.263, 21.9], [1.816, 1.282, 21.711], [8.817, 6.534, 21.705], [8.814, 2.542, 23.286], [0.065, 8.947, 23.717], [9.12, 3.468, 19.528], [7.061, 3.693, 23.712], [5.31, 1.28, 21.705], [7.065, 1.253, 23.656], [8.626, 10.418, 18.996], [3.001, 5.005, 15.742], [5.314, 6.531, 21.708], [7.4, 8.69, 18.631], [5.312, 2.543, 23.286], [8.813, 4.012, 21.898], [8.819, 1.284, 21.703], [0.063, 5.128, 22.191], [1.816, 6.53, 21.708], [7.064, 10.377, 22.19], [5.025, 7.452, 18.913], [3.564, 3.696, 23.719], [9.278, 4.424, 17.906], [7.063, 5.129, 22.191], [3.564, 10.378, 22.197], [5.896, 7.611, 15.274], [3.572, 9.273, 17.574], [0.498, 2.55, 19.366], [3.976, 2.822, 15.733], [3.065, 6.99, 15.747], [1.817, 9.257, 21.899], [8.815, 7.795, 23.288], [4.562, 5.079, 14.338], [3.564, 6.504, 23.663], [0.064, 1.254, 23.663], [5.311, 4.01, 21.897], [7.228, 5.117, 20.058], [7.064, 8.945, 23.716], [9.026, 9.837, 17.1], [7.613, 6.332, 16.837], [3.712, 0.014, 20.02], [10.475, 10.351, 19.939], [7.011, 4.564, 11.911], [4.894, 5.049, 17.095], [8.807, 4.586, 16.071], [3.067, 5.139, 12.251], [1.714, 0.952, 19.69], [5.968, 9.486, 16.724], [9.336, 6.97, 19.297], [0.644, 9.601, 15.143], [9.67, 0.1, 13.517], [8.121, 1.083, 15.297], [5.277, 1.129, 17.915], [1.638, 1.684, 14.679], [2.3, 7.583, 18.746], [6.682, 0.133, 19.992]]}, "structure_after_r2SCAN": {"cell_angstrom": [10.5, 10.5, 29.0], "elements": "O O O O O O O O O Si O O Si Si O Si Si Si O O O O O O O Si O O O O O Si O O O O O O O O O O Si Si Si O Si O O O Si O O O Si Si O O Si Si Si O Si O Si Si O O Si O Si Si O Hf O O Hf Hf Hf O O Hf Hf O O O O Hf O O O O Hf Hf Hf Hf Hf O O O O Hf Hf O O O Hf O Hf O O O Hf Hf O O Hf O O Hf O Hf O O O Hf Hf O O O O O O Hf O O O O O O O O O O Tl O Sc Tl Sc O Tl Tl O Tl O O Tl O", "tags": "01101110110101000101001000100111001000011100110111111101000100000100111121112212122111121122111111222112222212221121222222121221111122122212111111111111111111", "positions_angstrom": [[2.528, 2.356, 7.819], [2.777, 7.961, 11.073], [9.564, 0.419, 10.776], [9.384, 2.866, 5.546], [2.902, 2.425, 12.404], [9.838, 2.874, 15.052], [8.925, 7.625, 14.839], [5.701, 1.542, 8.205], [3.899, 2.085, 10.016], [1.64, 7.852, 9.947], [9.777, 0.232, 5.816], [0.729, 6.656, 10.521], [1.121, 2.605, 8.593], [9.549, 1.046, 12.341], [4.651, 5.591, 5.277], [5.046, 5.304, 8.431], [5.757, 1.38, 6.592], [9.838, 9.616, 9.858], [10.267, 6.33, 7.632], [8.083, 1.843, 12.509], [6.161, 8.542, 7.934], [0.676, 4.146, 8.437], [4.841, 8.831, 12.28], [8.3, 8.687, 6.265], [2.06, 7.514, 8.417], [2.782, 2.344, 6.201], [2.906, 0.105, 11.439], [6.246, 7.569, 5.491], [6.214, 5.723, 7.399], [9.155, 8.222, 10.409], [0.928, 9.297, 9.902], [9.638, 6.719, 10.785], [2.756, 3.814, 5.513], [6.211, 10.37, 6.117], [6.394, 1.941, 10.667], [10.495, 1.789, 7.752], [9.468, 9.701, 8.271], [2.093, 6.323, 6.108], [4.251, 1.66, 5.979], [4.455, 9.307, 9.711], [1.381, 2.074, 10.104], [6.55, 7.95, 10.468], [6.706, 8.83, 6.437], [8.045, 3.649, 6.133], [3.736, 9.252, 11.179], [5.454, 1.42, 13.142], [3.29, 5.213, 6.095], [7.798, 5.345, 14.117], [0.109, 2.276, 12.606], [4.744, 6.646, 9.27], [2.705, 1.69, 11.008], [5.513, 4.014, 9.297], [7.006, 10.137, 11.844], [9.326, 6.407, 12.333], [1.117, 7.121, 7.146], [6.64, 1.193, 12.111], [1.428, 1.684, 5.552], [7.371, 4.934, 5.305], [9.78, 4.975, 8.398], [0.659, 2.66, 14.147], [6.162, 5.963, 5.794], [6.855, 2.518, 6.156], [9.676, 9.382, 6.7], [8.59, 4.231, 7.573], [10.389, 1.69, 6.12], [5.473, 8.105, 9.292], [3.717, 4.89, 7.626], [0.492, 8.458, 6.455], [6.426, 8.651, 11.922], [9.114, 5.479, 9.82], [5.367, 2.391, 9.522], [8.345, 6.807, 13.605], [3.558, 8.404, 23.594], [3.556, 1.334, 14.112], [0.116, 4.44, 19.996], [7.155, 7.656, 12.903], [1.809, 2.003, 23.164], [1.809, 7.252, 23.161], [5.493, 2.559, 16.923], [7.061, 5.963, 23.53], [2.015, 4.281, 17.416], [3.558, 4.588, 22.063], [5.309, 7.251, 23.162], [3.692, 9.954, 14.602], [1.59, 4.03, 14.323], [3.548, 4.644, 19.925], [6.966, 3.368, 15.857], [0.062, 9.838, 22.063], [8.322, 1.389, 18.593], [3.074, 1.998, 19.353], [0.057, 3.154, 23.587], [5.308, 8.718, 21.774], [4.951, 1.302, 19.65], [5.391, 5.14, 19.263], [1.848, 3.64, 19.24], [4.17, 8.38, 15.715], [7.61, 7.962, 16.516], [5.567, 3.047, 18.852], [0.06, 5.964, 23.53], [3.56, 0.714, 23.536], [1.81, 3.468, 21.772], [6.045, 5.323, 15.381], [5.348, 8.968, 18.606], [8.811, 8.722, 21.77], [1.811, 0.741, 21.582], [8.812, 5.993, 21.576], [8.809, 2.001, 23.157], [0.06, 8.406, 23.588], [9.106, 3.008, 19.42], [7.056, 3.152, 23.583], [5.306, 0.739, 21.576], [7.06, 0.712, 23.527], [8.617, 9.975, 18.93], [2.986, 4.678, 15.714], [5.309, 5.99, 21.578], [7.39, 8.244, 18.54], [5.307, 2.002, 23.157], [8.808, 3.471, 21.769], [8.814, 0.742, 21.574], [0.058, 4.587, 22.062], [1.812, 5.99, 21.578], [7.059, 9.836, 22.061], [4.986, 7.018, 18.829], [3.559, 3.155, 23.59], [9.239, 3.984, 17.807], [7.058, 4.588, 22.062], [3.559, 9.837, 22.067], [5.869, 7.249, 15.177], [3.536, 8.873, 17.48], [0.483, 2.057, 19.224], [3.93, 2.484, 15.692], [3.044, 6.648, 15.646], [1.812, 8.716, 21.77], [8.81, 7.254, 23.158], [4.539, 4.717, 14.253], [3.559, 5.963, 23.534], [0.059, 0.713, 23.534], [5.306, 3.469, 21.767], [7.233, 4.62, 19.933], [7.06, 8.404, 23.587], [9.003, 9.461, 17.021], [7.612, 5.959, 16.73], [3.731, -0.48, 19.892], [10.49, 9.852, 19.813], [7.094, 4.396, 11.833], [4.885, 4.675, 17.013], [8.768, 4.265, 16.001], [3.065, 4.974, 12.277], [1.71, 0.465, 19.55], [5.93, 9.089, 16.652], [9.33, 6.494, 19.185], [0.589, 9.309, 15.07], [9.646, -0.104, 13.424], [8.116, 0.774, 15.303], [5.275, 0.744, 17.788], [1.588, 1.398, 14.583], [2.266, 7.191, 18.799], [6.666, -0.322, 19.877]]}, "run_times": ["melt and quench of 2 cells with the learned potential PET-MAD, 64 runs (158 atoms): 2,250 to 5,019 s each on 4 vCPUs (AMD EPYC, Intel Xeon).", "r²SCAN relaxation, 125 runs (158 atoms): 89 to 966 s each on 16 vCPUs (AMD EPYC, Intel Xeon).", "HSE06 single point, 4 runs (158 atoms): 521 to 695 s each on 16 vCPUs (AMD EPYC, Intel Xeon)."]}